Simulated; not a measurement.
{"formula": "GdHoH2I4", "space_group": "P-6m2", "property": "band gap", "method": {"name": "HSE06, without phonons or spin–orbit coupling", "program": "our DFT code", "known_error": "In our tests on six semiconductors with 4f electrons in the core, HSE06's gap was narrower than the measured one, mostly an edge of absorption, by 0.35 eV on average and by up to 0.6."}, "notes": ["Whether the gap is direct is judged in the zone of the magnetic cell, which is 4 times as large as the crystal's primitive cell and folds its bands.", "Spin–orbit coupling, which is left out, may narrow this gap.", "In our tests on 207 iodides, it took 0.2 eV off the gap in the median, and up to 0.5.", "Real 4f levels can lie within the gap, and absorb light below it.", "HSE06 with spin–orbit coupling isn't set up here for magnets.", "The remaining notes are on the crystal's structure and ground state.", "Ho is calculated as trivalent, with its 4f electrons held in the core, so their moment and levels are left out. Its PAW file is pslibrary's, regenerated with an added f projector that was set by agreement with VASP.", "r²SCAN+rVV10 can choose the wrong magnetic order, or give one to a crystal that really has none."], "values": {"band_gap_eV": 3.66, "gap_type": "indirect", "least_direct_gap_eV": 3.83, "band_gap_with_spin_orbit_eV": null}, "structure": {"cell": {"a": 3.986, "c": 15.428}, "sites": [["Gd", "1a", 0, 0, 0], ["Ho", "1b", 0, 0, 0.5], ["H", "1c", "1/3", "2/3", 0], ["H", "1f", "2/3", "1/3", 0.5], ["I", "2h", "1/3", "2/3", 0.3648], ["I", "2i", "2/3", "1/3", 0.1383]], "relaxed_in": "r²SCAN+rVV10", "starting_structure": "a calculated one from the Open Quantum Materials Database"}, "ground_state": {"method": "r²SCAN+rVV10", "program": "our DFT code", "energy_above_hull_meV_per_atom": 1, "band_gap_eV": 2.68, "magnetic_order_without_the_4f_moments_of_Ho": "antiferromagnetic"}, "run_times": {"this_property": ["Our DFT code, HSE06 single point with band energies (32 atoms, 9 k-points, bands at 6 k-points, spin-polarised): 12 min on 32 vCPUs (Intel Xeon)."]}}